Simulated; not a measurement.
{"formula": "La6BO6N3", "space_group": "Cmcm", "property": "vacancy", "of": {"defect": "B vacancy", "ends_as": "another defect, in which one N atom has moved into the empty site", "charge": 0}, "method": {"name": "r²SCAN supercell, relaxed in a fixed cell", "program": "dft", "known_error": "In 25 pure metals the vacancy's energy was 0.3 eV from the measured one on average and up to 1.1 eV off, and five vacancies other than O's in compounds with a gap were 0.2 to 1.1 eV too low; no alloy or metallic compound was checked, and of magnetic compounds only two oxides, whose O vacancies were 0.3 and 0.9 eV too high."}, "notes": ["It is in a supercell of 96 atoms that repeats every 11.0 Å.", "In the compound the chemical potential of B is at most its element's, and wherever it is lower, the vacancy costs less by as much.", "This functional tends to spread electrons that may really be localised, with a distortion and a deep level, and no starting structure was made to localise a single one.", "Only the neutral defect was calculated, though in a crystal with a gap a charged one may cost less.", "The remaining notes are on the crystal's structure and ground state.", "The gap in r²SCAN is typically 20 to 30% too narrow, by our tests."], "caution": "Some of these results are doubtful; see the notes after them.", "values": {"formation_energy_with_its_atom_put_in_its_element_eV": 5.11, "the_same_with_no_atom_moved_eV": 7.68, "element_as": "α-rhombohedral B (space group R-3m)", "change_of_net_moment_muB": null}, "structure": {"cell": {"a": 3.671, "b": 25.01, "c": 10.969}, "sites": [["La", "4c", 0, 0.0479, 0.25], ["La", "4c", 0, 0.8009, 0.25], ["La", "8f", 0, 0.1872, 0.0689], ["La", "8f", 0, 0.4322, 0.0659], ["B", "4c", 0, 0.6406, 0.25], ["O", "4a", 0, 0, 0], ["O", "4c", 0, 0.4873, 0.25], ["O", "8f", 0, 0.1235, 0.6069], ["O", "8f", 0, 0.2827, 0.0916], ["N", "4c", 0, 0.6993, 0.25], ["N", "8f", 0, 0.389, 0.6341]], "relaxed_in": "r²SCAN", "starting_structure": "a measured one from the Crystallography Open Database"}, "ground_state": {"method": "r²SCAN", "program": "dft", "energy_above_hull_meV_per_atom": 0, "magnetic_order": "none"}, "notes_on_the_results": {"notes": ["Relaxing moves the nearest atoms: 3 N by 0.09 to 1.14 Å inwards. One N atom has left its own site and ends in the empty one. The distances that shorten by 0.4 Å or more, to under 3.6 Å, are 1 La–N from 4.21 to 2.71 Å, 2 N–N from 2.55 to 1.46 Å, 1 La–N from 4.21 to 3.21 Å and 1 B–N from 3.95 to 3.37 Å.", "It has no moment in this cell, where both spins share an odd number of electrons equally, though a lone vacancy would have at least one unpaired. The crystal's gap in r²SCAN is 1.37 eV, and the vacancy leaves 2.0 electrons in it, about 0.7 eV above the valence band, and 1.0 electrons in the conduction band or near it. Electrons or holes crowd the band of so small a cell, and an estimate of that, 0.30 eV, has been taken off the energy. Even so, the vacancy's energy can lie 0.5 eV from a lone one's.", "The vacancy is set against the supercell relaxed without it, which lies 0.02 eV under the undistorted crystal. A learned potential (PET-OMat) gave DFT its first guess. It finds the crystal itself ready to distort, as DFT does, so it didn't look for other minima, and one may be lower. Four further starting structures for DFT had a new bond between two of the vacancy's anions, or one anion moved into the empty site. One of the second kind gave the lowest form. Its lead over the other forms may include the crystal's own gain. Also relaxed: the same site from a starting structure with bonded anions, 0.13 eV higher (its largest move is N's 1.32 Å, its shortest new contact is N–N at 1.48 Å and its highest filled level lies about 1.6 eV above the valence band); the same site from a starting structure with an anion in the empty site, 0.26 eV higher (its largest move is N's 1.45 Å, its shortest new contact is N–N at 1.45 Å and its highest filled level lies about 1.6 eV above the valence band); the same site from its first guess, 1.20 eV higher (its largest move is N's 0.65 Å, its shortest new contact is N–N at 1.35 Å and its highest filled level lies about 0.6 eV above the valence band)."]}, "run_times": {"this_property": ["The learned potential PET-OMat, relaxations of a supercell with a vacancy (95 atoms, 1 defect position): 1.7 min on 16 vCPUs (AMD EPYC).", "r²SCAN relaxation in a fixed cell, 10 runs (6 k-points): from 45 s (95 atoms, 6 steps) to 2.7 min (95 atoms, 22 steps) on 16 vCPUs (AMD EPYC), summing to 14 min.", "r²SCAN single point, 18 runs: from 28 s (32 atoms, 48 k-points) to 91 s (96 atoms, 16 k-points) on 16 vCPUs (AMD EPYC), summing to 17 min.", "r²SCAN single point (32 atoms, 18 k-points): 33 s on 4 vCPUs (AMD EPYC).", "r²SCAN single point (95 atoms, 6 k-points, spin-polarised): 14 min on 4 vCPUs (Intel Xeon).", "Together these used 9.9 vCPU-hours.", "Its runs, timed or not, include those on the perfect crystal, but not any shared ones behind its element's energy."]}}